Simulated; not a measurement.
{"formula": "Co2RhPt9", "space_group": "P4/mmm", "property": "relaxed structure and formation energy", "method": {"name": "r²SCAN", "program": "our DFT code", "known_error": "On magnetic metals in our tests, it missed measured formation enthalpies by 0.08 eV per atom and volumes by 2% on average. Its competing phases and elements may have used any of our builds. Put on one zero, their energies agreed within 0.13 meV per atom in nine of ten, but about one magnetic run in fifty ended in another state."}, "notes": ["A learned potential took the relaxation's first steps, and DFT finished it. No distortion of lower symmetry was looked for, except any that an order of spins or orbitals brings, so the crystal may be unstable against one.", "The values with spin–orbit coupling rest on a further run, with no atom moved and the spins started along c. All the others leave it out. In our tests on six compounds, our DFT code and VASP differed by 0.01 eV per atom on average in the coupling's effect on the formation energy.", "The hull is built from a list of measured and predicted phases of these elements, in the same method. Most of those were relaxed by a learned potential and then loosely by DFT, which in a few left the potential's cell as it was.", "In our tests the cohesive energies of 22 transition metals missed by 0.4 eV per atom on average, and a compound carries its elements' errors in proportion.", "The states at the Fermi level are averaged over about 0.1 eV.", "A label such as Pt1 counts that element's sites, in the structure's order.", "The formation energy is relative to ferromagnetic fcc Co (lower in r²SCAN than its usual form), fcc Rh and fcc Pt.", "Our list of phases has no other structure of this formula, so none was compared.", "r²SCAN puts the magnetic metals Cr, Fe and Co too low in energy beside many of their compounds, so one that has been made can seem unstable, most of all where that element is among its competing phases. In our tests, the formation energies of CoSb, Co₂P, Zr₂Co, HfCo₂, FeGe, FeSi and Cr₃Si lay about 0.1 to 0.2 eV per atom above measured ones, but those of Pt's alloys with Cr or Fe (CrPt₃, FePt, FePt₃ and Fe₃Pt) lay about as far below.", "The magnetic orders were compared without spin–orbit coupling, which is strong on Rh, and can change which is lowest.", "r²SCAN can give a metal moments that are too large, or that the real one lacks, and can choose the wrong order."], "caution": "Some of these results are doubtful; see the notes after them.", "structure": {"cell": {"a": 3.891, "c": 11.612}, "sites": [["Co", "2g", 0, 0, 0.3338], ["Rh", "1a", 0, 0, 0], ["Pt", "1c", 0.5, 0.5, 0], ["Pt", "2e", 0, 0.5, 0.5], ["Pt", "2h", 0.5, 0.5, 0.3358], ["Pt", "4i", 0, 0.5, 0.1703]], "relaxed_in": "r²SCAN", "before_relaxation": {"source": "a calculated one from the Alexandria database", "space_group": "P4/mmm", "cell": {"a": 3.902, "c": 11.741}, "sites": [["Co", "2g", 0, 0, 0.3336], ["Rh", "1a", 0, 0, 0], ["Pt", "1c", 0.5, 0.5, 0], ["Pt", "2e", 0, 0.5, 0.5], ["Pt", "2h", 0.5, 0.5, 0.3362], ["Pt", "4i", 0, 0.5, 0.1718]]}}, "values": {"formation_energy_eV_per_atom": -0.096, "energy_above_hull_meV_per_atom": 5, "cohesive_energy_eV_per_atom": 5.6, "band_gap_eV": 0.0, "states_at_fermi_level_per_eV_per_atom": 0.91, "unenhanced_sommerfeld_coefficient_mJ_per_K2_per_mol_of_atoms": 2.14, "density_g_per_cm3": 18.67, "volume_Å3_per_atom": 14.65, "magnetic_order": "antiferromagnetic", "kind_of_order_is_decided_in_this_method": false, "net_moment_μB_per_formula_unit": 0.0, "formation_energy_with_spin_orbit_eV_per_atom": -0.085, "band_gap_with_spin_orbit_eV": 0.0, "states_at_fermi_level_with_spin_orbit_per_eV_per_atom": 0.97, "dimensions_of_bonding": 3, "is_polar": false, "nearest_neighbours_Å": {"Co–Pt": 2.72, "Pt–Pt": 2.72, "Rh–Pt": 2.75}, "neighbours": {"Co": "12 Pt (4 at 2.72, 4 at 2.74 and 4 at 2.75 Å) [cuboctahedron]", "Rh": "12 Pt (4 at 2.75 and 8 at 2.77 Å) [cuboctahedron]", "Pt1": "4 Rh at 2.75 Å and 8 Pt at 2.77 Å [cuboctahedron]", "Pt2": "8 Pt (4 at 2.72 and 4 at 2.75 Å) and 4 Co at 2.74 Å [cuboctahedron]", "Pt3": "8 Pt (4 at 2.72 and 4 at 2.73 Å) and 4 Co at 2.75 Å [cuboctahedron]", "Pt4": "2 Co at 2.72 Å, 8 Pt (2 at 2.73, 4 at 2.75 and 2 at 2.77 Å) and 2 Rh at 2.77 Å [cuboctahedron]"}, "shortest_distances_of_other_pairs_Å": {"Co–Co": 3.86, "Co–Rh": 3.88, "Rh–Rh": 3.89}, "lowest_mixture_of_other_formulas": [{"formula": "Co2Pt7", "space_group": "Fmmm", "share_of_atoms": 0.5, "formation_energy_eV_per_atom": -0.123, "structure_is_by_analogy": true}, {"formula": "CoRh2Pt6", "space_group": "Fmmm", "share_of_atoms": 0.375, "formation_energy_eV_per_atom": -0.078, "structure_is_by_analogy": true}, {"formula": "CoPt8", "space_group": "I4/mmm", "share_of_atoms": 0.125, "formation_energy_eV_per_atom": -0.078, "structure_is_from": "OQMD"}], "energy_above_that_mixture_meV_per_atom": 5}, "notes_on_the_results": {"notes": ["The magnetic order is undecided, since the lowest states are too close to rank with confidence."]}, "run_times": {"relaxation_and_ground_state": ["The learned potential PET-OMat, first guess at the structure, which DFT may not use (12 atoms): 10 s on 4 vCPUs (AMD EPYC).", "Our DFT code, r²SCAN single point, 7 runs (12 atoms): from 24 s (256 k-points, light settings) to 60 s (256 k-points, spin-polarised, light settings) on 4 vCPUs (Intel Xeon), summing to 5.0 min.", "Our DFT code, r²SCAN single point, 12 runs (spin-polarised): from 17 s (24 atoms, 128 k-points, light settings) to 63 s (48 atoms, 98 k-points, light settings) on 16 vCPUs, summing to 5.6 min.", "Our DFT code, r²SCAN relaxation, 2 runs (spin-polarised): 18 s (12 atoms, 256 k-points, 5 steps) and 28 s (24 atoms, 100 k-points, 4 steps) on 16 vCPUs (AMD EPYC).", "Our DFT code, r²SCAN single point (24 atoms, 128 k-points, spin-polarised, light settings): 5.4 min on 16 vCPUs (AMD EPYC).", "Our DFT code, r²SCAN single point with band energies (24 atoms, 324 k-points, bands at 77 k-points, spin-polarised): 78 s on 16 vCPUs (AMD EPYC).", "Our DFT code, r²SCAN single point with density of states (24 atoms, 98 k-points, 784-point k-mesh for the density of states, spin-polarised): 59 s on 16 vCPUs (AMD EPYC).", "Our DFT code, r²SCAN+SOC single point with density of states (24 atoms, 98 k-points, 784-point k-mesh for the density of states): 3.0 min on 16 vCPUs (AMD EPYC).", "Together these used 4.9 vCPU-hours."]}}